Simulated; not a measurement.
{"formula": "Ag2Zr(SeO3)2F2", "space_group": "Cmce", "property": "point defect", "of": {"defect": "Nb on Zr's site"}, "method": {"name": "HSE06 supercell at one k-point, with the atoms held where r²SCAN left them after a search in PBEsol, and corrected for its size", "program": "VASP 6.6.1, with our DFT code for the band gap and the permittivities, and pydefect 0.10.1 for the correction"}, "notes": ["Charges from +1 to −1 were calculated, in a supercell of 104 atoms whose images lie 9.7 Å apart. There, at one mean-value k-point, away from Γ, VASP relaxed 13 defect structures with PBEsol, and then, with r²SCAN, the best at each charge that the defect held. A relaxation stops, often at its first step in the second functional, once it is predicted to gain under 4 meV more in the first or 8 meV in the second, and that gain is counted. One that runs out of steps may have up to 50 meV left. The size correction (after Kumagai and Oba) uses a static permittivity of 8.8 to 10.7 by axis.", "Where Nb has a partly filled d or f shell, its levels are less sure, since its structures and spins come from semilocal functionals, and a hybrid too can misplace such a shell.", "Each charge's spin was chosen at a k-point that splits degenerate levels, and in PBEsol unless another came close there, so a higher one may be the true one. Only the nearest neighbours are listed, so longer bonds may be left out.", "The remaining notes are on the crystal's structure and ground state.", "r²SCAN puts Cu's and Ag's filled d levels too high, so such a compound's gap is typically 0.8 to 1.5 eV too narrow, and can close."], "caution": "Some of these results are doubtful; see the notes after them.", "structure": {"cell": {"a": 7.404, "b": 31.432, "c": 6.29}, "sites": [["Ag", "8d", 0.2204, 0, 0], ["Ag", "8e", 0.25, 0.2328, 0.25], ["Zr", "8e", 0.25, 0.1193, 0.25], ["Se", "8f", 0, 0.0756, 0.6623], ["Se", "8f", 0, 0.182, 0.8721], ["O", "8f", 0, 0.0243, 0.7364], ["O", "8f", 0, 0.2353, 0.9161], ["O", "16g", 0.183, 0.0741, 0.491], ["O", "16g", 0.1823, 0.1685, 0.0259], ["F", "8f", 0, 0.0933, 0.1215], ["F", "8f", 0, 0.1453, 0.3869]], "relaxed_in": "r²SCAN", "starting_structure": "a measured one from the Crystallography Open Database"}, "values": {"host_band_gap_eV": 3.75, "stable_charges": [1, 0, -1], "transition_levels": [{"charges": "+1/0", "above_valence_band_eV": 1.95, "below_conduction_band_eV": 1.8}, {"charges": "0/-1", "above_valence_band_eV": 2.81, "below_conduction_band_eV": 0.95}]}, "ground_state": {"method": "r²SCAN", "program": "our DFT code", "energy_above_hull_meV_per_atom": 0, "magnetic_order": "none"}, "notes_on_the_results": {"notes": ["VASP then ran HSE06 on three of the defect's structures and on the perfect cell, with the atoms held. Those are the states that were stable in r²SCAN or might become so, with any other spin that lay lowest in PBEsol but that neither of the two could hold, and the hybrid hasn't tested any other charge. The valence-band top is the perfect cell's highest level, moved by r²SCAN's step from its k-point to the true top, and the gap of 3.8 eV is HSE06's by our DFT code.", "As the Fermi level rises through the gap, the defect's charge goes from +1 to 0, then −1. (+1/0) lies 1.95 eV above the valence-band top and 1.80 eV below the conduction-band bottom. (0/−1) lies 2.81 eV above the valence-band top and 0.95 eV below the conduction-band bottom.", "Counting from the valence-band top, the study from r²SCAN's energies, in the same gap, has (+1/0) at 2.13 eV; (0/−1) at 2.39 eV.", "At a charge of +1, it has 4 O at 2.02 to 2.05 Å and 4 F at 2.13 to 2.18 Å, where Zr had 4 O at 2.14 Å and 4 F at 2.19 Å. At a charge of 0, with one unpaired electron and 92% of the atoms' spin on one Nb, it has 4 O at 2.13 Å and 4 F at 2.15 to 2.18 Å, where Zr had 4 O at 2.14 Å and 4 F at 2.19 Å. At a charge of −1, it has 4 O at 1.76 to 2.21 Å and 4 F at 2.15 to 2.36 Å, where Zr had 4 O at 2.14 Å and 4 F at 2.19 Å, and one Se atom has moved 0.9 Å away from the defect's site.", "At a charge of −1, HSE06 leaves a force of 1.3 eV/Å, net of any in the perfect cell, on an atom, so that state might gain up to some tenths of an eV by relaxing.", "HSE06 often makes so wide a gap too narrow, by a few tenths of an eV or, in the widest, by over 2 eV, so levels may lie further from one edge or both than is given, and one just inside the true gap may be missed."], "on_the_method": {"known_error": "Twenty donors' levels were 0.13 eV from measured ones on average, but the eight deeper than 0.1 eV were 0.3 off and the worst 1.2."}}, "run_times": {"this_property": ["Our DFT code, r²SCAN single point (52 atoms, 12 k-points): 22 s on 4 vCPUs (AMD EPYC).", "Our DFT code, HSE06 single point (52 atoms, 12 k-points): 2.9 min on 32 vCPUs (AMD EPYC).", "Our DFT code, r²SCAN single point with band energies (52 atoms, 32 k-points, bands at 4 k-points): 14 s on 16 vCPUs (AMD EPYC).", "Our DFT code, r²SCAN DFPT Γ-point phonons, permittivity and Born charges with their ground state (52 atoms, 32 k-points, further k-points of its own for the field's response): 7.3 min on 16 vCPUs (AMD EPYC).", "pydefect, finite-size charge corrections, 14 runs: 2 to 3 s each on 4 vCPUs (AMD EPYC), summing to 31 s.", "Its runs, timed or not, include those on the perfect crystal, and the semilocal search for the defect's structures."]}}